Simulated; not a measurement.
{"formula": "Rb2SrCaBr6", "space_group": "P2_1/c", "property": "refractive index and optical absorption", "method": {"name": "r²SCAN+rVV10 by independent particles, moved to HSE06's gap, without excitons, local fields, phonons or spin–orbit coupling", "program": "dft", "known_error": "In our tests on 54 crystals with direct gaps over 1.2 eV, it missed the refractive index measured below the gap by 3% on average, while Abbe numbers were about a quarter too high, and absorption near the edge was often only half the measured."}, "notes": ["The onsets rest on HSE06's gap, which is too narrow in such halides, and leave out excitons, which lower a real edge and so take back part of that error. In our tests on five, that gap lay from 1.5 eV under the measured edge of absorption to 0.3 above it.", "The remaining notes are on the crystal's structure and ground state.", "The gap of a halide in r²SCAN+rVV10 is typically 25 to 35% too narrow, by our tests."], "caution": "Some of these results are doubtful; see the notes after them.", "values": {"refractive_index_at_long_wavelengths": 1.7, "electronic_permittivity": 2.9, "refractive_index_at_589_nm": 1.73, "birefringence_at_long_wavelengths": 0.005, "birefringence_at_589_nm": 0.005, "abbe_number": 36, "onset_of_direct_absorption_at_1_per_μm_eV": 5.92, "onset_above_band_gap_eV": 0.03, "onset_of_direct_absorption_at_10_per_μm_eV": 6.55, "direct_absorption_at_589_nm_per_μm": 0, "efficiency_of_an_ideal_solar_cell_0.5_μm_thick_by_direct_absorption_percent": 0.0}, "structure": {"cell": {"a": 7.709, "b": 8.237, "c": 13.634, "beta": 124.21}, "sites": [["Rb", "4e", 0.279, 0.0791, 0.751], ["Sr", "2a", 0, 0, 0], ["Ca", "2d", 0.5, 0, 0.5], ["Br", "4e", 0.1565, 0.0234, 0.2565], ["Br", "4e", 0.2436, 0.689, 0.0495], ["Br", "4e", 0.369, 0.2012, 0.0507]], "relaxed_in": "r²SCAN+rVV10", "starting_structure": "a calculated one from the Alexandria database"}, "ground_state": {"method": "r²SCAN+rVV10", "program": "dft", "energy_above_hull_meV_per_atom": 19, "magnetic_order": "none"}, "notes_on_the_results": {"notes": ["Every transition is moved up by 0.58 eV, which makes the least direct gap 5.89 eV, as in HSE06. That is also its band gap.", "The transition across r²SCAN+rVV10's least direct gap, at Γ, is allowed: its Kane energy 2|p|²/m is 5.75 eV, as a mean over polarisations. That is summed over the 2 transitions within about 0.03 eV of the lowest. Another strong transition lies only 0.04 eV higher, and isn't counted.", "The polarisations' onsets lie close together: their spread, from where one reaches 1 per μm to where all do, is 0.03 eV.", "Up to 13 eV, the mean ε₂, smoothed by 0.1 eV, has peaks of 4.4 at 7.5 eV and 4.5 at 8.5 eV.", "Spin–orbit coupling, which is left out, narrows the least direct gap by 0.18 eV, and may move the onsets by as much."]}, "run_times": {"this_property": ["HSE06 single point with band energies (20 atoms, 8 k-points, bands at 5 k-points): 26 s on 32 vCPUs (Intel Xeon).", "r²SCAN+rVV10 single point with independent-particle optics (20 atoms, 24 k-points, 12-point k-mesh for the optics, 221 bands, k·p interpolation between the k-points): 58 s on 16 vCPUs (Intel Xeon).", "r²SCAN+rVV10 single point with independent-particle optics (20 atoms, 24 k-points, 1 k-point for the optics, 85 empty bands): 32 s on 16 vCPUs (Intel Xeon).", "Together these used 38 vCPU-minutes."]}}